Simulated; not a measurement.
{"formula": "La6MgGe2S14", "space_group": "P3", "property": "lattice thermal conductivity", "of": {"temperature_K": 300}, "method": {"name": "the phonons' Boltzmann equation with three-phonon, four-phonon and isotope scattering, and wave-like tunnelling between branches, on forces from r²SCAN", "program": "The DFT code, phono3py 4.13 and FourPhonon 1.3, with our own scripts for the force constants", "known_error": "In our test of r²SCAN near 300 K on 44 crystals that are bonded in three dimensions, it lay typically 13% above single crystals' measured values and 50% above polycrystals', and one in ten was off by a factor of 2."}, "notes": ["The crystal is taken as perfectly ordered, and any mixing of its elements on one kind of site, as in a solid solution, would usually lower the conductivity, and greatly if their masses differ widely.", "The conductivity is a mean over directions, for the perfect lattice as it is at 0 K, whether or not that survives to this temperature.", "The force constants were fitted to the forces in 92 randomly displaced supercells, with Born charges found by perturbation theory with r²SCAN.", "The strongest bonds set the cubic forces' share, which says little of a loosely held atom.", "The carriers' medians are weighted by the heat that each mode carries, and that of the free path needn't be the product of the other two. These medians follow whichever modes still carry the heat, so more scattering can raise them.", "Branches are counted from the lowest at each wavevector.", "The phonons' mesh has 275 wavevectors, and a listed mode's share of the heat is that of all its equivalent wavevectors together. The modes nearest Γ also stand for the longer waves that the mesh misses, so their shares, and those of the lowest frequencies, depend on the mesh.", "Tunnelling between branches is in the conductivity, and is left out of the shares of the heat and of the medians.", "An element's sites are numbered in the order in which the structure lists them.", "Wavevectors q are in the reciprocal axes of the conventional cell.", "The remaining notes are on the crystal's structure and ground state.", "The gap in r²SCAN is typically 20 to 30% too narrow, by our tests."], "structure": {"cell": {"a": 10.406, "c": 5.838}, "sites": [["La", "3d", 0.1244, 0.357, 0], ["La", "3d", 0.3565, 0.2312, 0.4929], ["Mg", "1a", 0, 0, 0.7607], ["Ge", "1b", "1/3", "2/3", 0.4169], ["Ge", "1c", "2/3", "1/3", 0.9077], ["S", "1b", "1/3", "2/3", 0.7895], ["S", "1c", "2/3", "1/3", 0.2812], ["S", "3d", 0.0865, 0.2443, 0.5237], ["S", "3d", 0.1092, 0.5885, 0.2673], ["S", "3d", 0.244, 0.1601, -0.0004], ["S", "3d", 0.5216, 0.1087, 0.7606]], "relaxed_in": "r²SCAN", "starting_structure": "a calculated one from the Alexandria database"}, "values": {"conductivity_W_per_m_K": 2.1, "conductivity_by_axis_W_per_m_K": {"a": 1.9, "b": 1.9, "c": 2.5}, "isotopically_pure_conductivity_W_per_m_K": 2.1, "conductivity_in_100_nm_grains_W_per_m_K": 1.3, "conductivity_by_axis_within_one_100_nm_grain_W_per_m_K": {"a": 1.2, "b": 1.2, "c": 1.6}, "frequency_below_which_heat_is_carried_in_100_nm_grains_cm-1": {"50%": 44, "90%": 95}, "percent_of_heat_by_the_lowest_three_branches_in_100_nm_grains": 74, "lattice_thermal_diffusivity_mm2_per_s": 1.3, "isochoric_heat_capacity_MJ_per_m3_K": 1.6, "heat_carriers": {"median_free_path_nm": 55, "median_speed_km_per_s": 2.6, "median_lifetime_ps": 18, "percent_of_heat_capacity_that_carries_half_the_heat": 0.37}, "frequency_below_which_heat_is_carried_cm-1": {"50%": 36, "90%": 73}, "percent_of_heat_by_frequency_cm-1": {"0 to 40": 58, "40 to 60": 26, "60 to 80": 8, "80 to 100": 3, "100 to 120": 2, "over 120": 4}, "percent_of_heat_by_branch": {"1": 29, "2": 31, "3": 24, "4": 4, "5": 2, "6": 1, "7 to 69": 10}, "modes_that_carry_the_most_heat": [{"branch": 3, "at": "q = (1/5, 0, 0)", "equivalent_wavevectors": 6, "frequency_cm-1": 36, "speed_km_per_s": 4.4, "lifetime_ps": 25, "percent_of_heat": 8.8}, {"branch": 1, "at": "q = (1/5, 0, 0)", "equivalent_wavevectors": 6, "frequency_cm-1": 20, "speed_km_per_s": 2.6, "lifetime_ps": 52, "percent_of_heat": 6.2}, {"branch": 2, "at": "q = (1/5, 0, 0)", "equivalent_wavevectors": 6, "frequency_cm-1": 22, "speed_km_per_s": 2.9, "lifetime_ps": 36, "percent_of_heat": 5.2}, {"branch": 3, "at": "q = (0, 1/5, 1/11)", "equivalent_wavevectors": 6, "frequency_cm-1": 45, "speed_km_per_s": 4.5, "lifetime_ps": 14, "percent_of_heat": 4.0}, {"branch": 3, "at": "q = (0, 0, 1/11)", "equivalent_wavevectors": 2, "frequency_cm-1": 25, "speed_km_per_s": 4.7, "lifetime_ps": 44, "percent_of_heat": 3.9}, {"branch": 3, "at": "q = (1/5, 0, 1/11)", "equivalent_wavevectors": 6, "frequency_cm-1": 44, "speed_km_per_s": 4.5, "lifetime_ps": 14, "percent_of_heat": 3.9}, {"branch": 2, "at": "q = (1/5, 0, 1/11)", "equivalent_wavevectors": 6, "frequency_cm-1": 26, "speed_km_per_s": 2.7, "lifetime_ps": 35, "percent_of_heat": 3.7}, {"branch": 1, "at": "q = (1/5, 0, 1/11)", "equivalent_wavevectors": 6, "frequency_cm-1": 23, "speed_km_per_s": 2.5, "lifetime_ps": 34, "percent_of_heat": 3.1}], "heat_capacity_weighted_anharmonic_linewidth_percent_of_frequency": 1.9, "cubic_forces_at_classical_thermal_displacements_percent_of_harmonic": 17, "four_phonon_percent_of_heat_carrying_phonons_scattering": 3, "tunnelling_percent_of_conductivity": 10}, "ground_state": {"method": "r²SCAN", "program": "dft", "energy_above_hull_meV_per_atom": 0, "magnetic_order": "none"}, "notes_on_the_results": {"notes": ["The conductivity would be 3% higher without four-phonon scattering, and unchanged in the relaxation-time approximation.", "Our own correction for the longest sound waves, which phono3py's mesh samples poorly, gives 18% of the conductivity.", "The grains' walls are taken to scatter every phonon. The conductivity in grains includes 0.20 W/(m K) of tunnelling, which was calculated again with the walls' scattering added to the modes' widths. The values by axis within one grain include tunnelling.", "Tunnelling isn't calculated again for the mean values without four-phonon scattering and with one isotope of each element, but is held at 0.20 W/(m K).", "By the fitted force constants, the lowest optical mode at Γ is 53 cm⁻¹, moving the atoms mostly perpendicular to c, with 84% of its kinetic energy on La (43% on La1 and 41% on La2) and 16% on S; and the lowest mode of the waves that double the cell, at M, is 43 cm⁻¹, moving the atoms mostly perpendicular to c, with 72% of its kinetic energy on La (39% on La1 and 33% on La2) and 20% on S. A mode can be low because its atoms are heavy, so these shares needn't show which atom is held most loosely.", "A separate calculation of its harmonic spectrum, by frozen waves, found no imaginary mode at its own wavevectors."]}, "run_times": {"this_property": ["Drawing of randomly displaced supercells: 2 s on 4 vCPUs (AMD EPYC).", "r²SCAN single point, 96 runs: from 11 s (69 atoms, 3 k-points) to 2.8 min (115 atoms, 9 k-points) on 16 vCPUs, summing to 57 min.", "r²SCAN DFPT permittivity and Born charges with their ground state (23 atoms, 36 k-points, further k-points of its own for the field's response): 32 s on 16 vCPUs (AMD EPYC).", "phono3py and FourPhonon, phonon Boltzmann transport with three-phonon scattering and randomly sampled four-phonon processes, after a fit of force constants to given forces (23 atoms, 275 three-phonon q-points): 9.5 min on 16 vCPUs (AMD EPYC).", "Together these used 18 vCPU-hours."]}}